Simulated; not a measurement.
{"subject": "Segregation of S in place of Ti to the (113) twin boundary of TiSi2 (C54)", "series": ["Guests in place of Ti at the (113) twin boundary of TiSi2 (C54), in which the guest changes", "S in place of Ti at the grain boundaries of TiSi2 (C54), in which the boundary changes"], "method": "Plane-wave PAW r²SCAN, at a cutoff of 360 eV, with no spin–orbit coupling, zero-point energy or entropy. The periodic cell has 144 sites and one guest for every 0.72 nm² of the boundary, 8.3 Å from its images. Its size is fixed, and its second boundary, whose atoms are held, is 14.3 Å away. The learned potential PET-MAD proposed forms at the boundary from 43 starts. r²SCAN relaxed 6 of those forms, mostly the likeliest to be lowest. The perfect crystal, in a cell of 96 sites, was searched likewise. Throughout, the perfect crystal included, the guest replaces one Ti atom. It may prefer another sort of site, which isn't compared here. A guest beside a vacancy wasn't tried, and a large one may lie lower there. Relaxations ran to 0.015 eV/Å, looser than the program's default, on 5 k-points with a Gaussian smearing of 0.25 eV. Each energy is a single point on 28 k-points, at a smearing of 0.15 eV, with a search for lower electronic states, extrapolated to no smearing. In those the program solves a few k-points and interpolates to the rest, which isn't its default, and the search's trials take a coarser mesh. The other cells' meshes are about as dense. The other methods are such single points on r²SCAN's lowest structures, scaled to their own volume of TiSi2: PBEsol (330 eV, lengths × 0.996) and RPBE (330 eV, lengths × 1.0114). Neighbours are an element's atoms up to 1.25 times as far as its nearest. A Bader charge is left out where the program warned that the basins are ill-defined. A segregation energy is a form's energy less that of the guest's lowest form in the perfect crystal, so a negative one means that the boundary binds it. Whether the guest would dissolve or precipitate isn't tested.", "known_errors": "In our tests on 6 cases in conducting compounds, twice the area moved the lowest segregation energy by 0.03 eV on average (3% of the mean size, and at most 0.05 eV), and the change in the work of separation by 0.02 eV on average (2% of the mean size, and at most 0.03 eV). Harder searches on other potentials found a form over 0.05 eV lower, in the bulk or at the boundary, in 1 of 20 random cases, and on the faces in 1 of 20. The wider cells were of NiAl, RuAl and TiN, the searches were in those, ZrN and TaN, and neither had a silicide or an antisite.", "lab_check": "Too few measurements could be compared to pass or fail our segregation energies in conducting compounds. Against the only one, a loosely measured free energy in NiAl, r²SCAN bound the guest too strongly, by 438% of the measured size.", "clean_boundary": {"method": "r²SCAN", "crystal": "C54", "disorientation_deg": 68.98, "energy_J_m2": 1.369, "excess_volume_A": 0.21, "work_of_separation_J_m2": 2.84, "roomiest_hole_radius_A": 2.13, "roomiest_hole_radius_in_the_bulk_A": 1.74, "repeat_in_coincidence_cells": 1, "found_by": "A search of 7,218 trials on interatomic potentials, ranked by the learned PET-MAD, varied the grains' slide, the boundary's number of atoms and its repeat, at the crystal's composition. r²SCAN relaxed the lowest candidates, and this is the lowest of those that ended soundly, or the simplest that ties with it. Another form lies within 3% of its energy."}, "in_the_perfect_crystal": [{"form": "in place of Ti", "r²SCAN": {"site_without_the_guest": {"neighbours": "10 Si at a mean 2.67 Å and 4 Ti at a mean 3.19 Å", "Voronoi_volume_A3": 14.0}, "guest_off_that_site_A": 0.98, "guest_to_neighbours_A": {"Si": [2.15, 2.15], "Ti": [2.62, 2.62]}, "guest_Voronoi_volume_A3": 15.4, "largest_move_of_the_host_A": 0.37, "guest_Bader_charge_e": -1.48}}], "at_the_boundary": [{"form": "off its site, on the plane, with one Ti site left empty 1.5 Å away", "such_places_per_nm2": 2.79, "r²SCAN": {"site_without_the_guest": {"neighbours": "8 Si at a mean 2.63 Å and 4 Ti at a mean 3.24 Å", "Voronoi_volume_A3": 15.1}, "guest_off_that_site_A": 1.53, "guest_to_neighbours_A": {"Si": [2.42, 2.47, 2.59, 2.99, 3.01], "Ti": [2.47, 2.48]}, "guest_Voronoi_volume_A3": 16.5, "largest_move_of_the_host_A": 1.02, "guest_Bader_charge_e": -1.12, "segregation_energy_eV": -2.29}}, {"form": "off its site, 0.6 Å from the plane, with one Ti site left empty 1.8 Å away", "such_places_per_nm2": 2.79, "r²SCAN": {"site_without_the_guest": {"neighbours": "10 Si at a mean 2.67 Å and 3 Ti at a mean 3.16 Å", "Voronoi_volume_A3": 14.3}, "guest_off_that_site_A": 1.76, "guest_to_neighbours_A": {"Si": [2.19, 2.32, 2.67], "Ti": [2.36, 2.41]}, "guest_Voronoi_volume_A3": 15.2, "largest_move_of_the_host_A": 0.81, "guest_Bader_charge_e": -1.42, "segregation_energy_eV": -1.79}}, {"form": "in place of Ti, on the plane (the roomiest site)", "such_places_per_nm2": 2.79, "r²SCAN": {"site_without_the_guest": {"neighbours": "8 Si at a mean 2.66 Å and 5 Ti at a mean 3.24 Å", "Voronoi_volume_A3": 15.9}, "guest_off_that_site_A": 1.41, "guest_to_neighbours_A": {"Si": [2.38, 2.67, 2.68, 2.8], "Ti": [2.43, 2.59, 2.61]}, "guest_Voronoi_volume_A3": 16.2, "largest_move_of_the_host_A": 0.97, "guest_Bader_charge_e": -1.12, "segregation_energy_eV": -1.74}}, {"form": "in place of Ti, on the plane", "such_places_per_nm2": 2.79, "r²SCAN": {"site_without_the_guest": {"neighbours": "10 Si at a mean 2.72 Å and 4 Ti at a mean 3.29 Å", "Voronoi_volume_A3": 15.3}, "guest_off_that_site_A": 1.02, "guest_to_neighbours_A": {"Si": [2.29, 2.39, 2.5, 2.62, 2.84], "Ti": [2.57]}, "guest_Voronoi_volume_A3": 16.2, "largest_move_of_the_host_A": 0.6, "guest_Bader_charge_e": -1.24, "segregation_energy_eV": -1.13}}, {"form": "off its site, 0.5 Å from the plane, with one Ti site (the tightest) left empty 3.0 Å away", "such_places_per_nm2": 2.79, "r²SCAN": {"site_without_the_guest": {"neighbours": "10 Si at a mean 2.65 Å and 4 Ti at a mean 3.19 Å", "Voronoi_volume_A3": 13.8}, "guest_off_that_site_A": 3.02, "guest_to_neighbours_A": {"Si": [2.19, 2.37], "Ti": [2.56, 2.69, 3.01]}, "guest_Voronoi_volume_A3": 17.9, "largest_move_of_the_host_A": 1.46, "segregation_energy_eV": -0.54}}], "lowest_form": {"segregation_energy_eV": {"r²SCAN": -2.29, "PBEsol": -2.24, "RPBE": -2.06}, "agreement": "The methods agree on the sign. In r²SCAN, PBEsol and RPBE the boundary binds the guest. They span 0.23 eV, or 10% of the largest."}, "cohesion": {"method": "The cell is parted at a weak cut, though not the weakest, by 13 Å of vacuum, with a dipole correction, and relaxed. The change in the work of separation is the guest's energy on the faces less that in its lowest form at the boundary (Rice and Wang's measure), so a positive one strengthens it and a negative one embrittles it. This is ideal brittle parting, with no plasticity, and it matters only as far as the guest gathers there. r²SCAN relaxed 5 of the potential's forms on the faces.", "lab_check": "Too few measurements could be compared to pass or fail our changes to cohesion in conducting compounds. r²SCAN had the right sign for 0 of 2 guests that mechanical tests find to strengthen NiAl's boundaries, or for 2 of 2 with the guest left where the cut finds it. No other compound was checked.", "doubts": ["Some of these results are doubtful; see the notes after them."], "with_the_guest_in_its_lowest_form_on_or_just_under_either_face": {"form": "0.9 Å beyond the outermost plane of a face that ends in Si, with one Ti site left empty 3.2 Å away", "r²SCAN": {"site_without_the_guest": {"neighbours": "6 Si at a mean 2.63 Å and 2 Ti at a mean 3.12 Å"}, "guest_off_that_site_A": 3.18, "guest_to_neighbours_A": {"Si": [2.13], "Ti": [2.37, 2.75]}, "largest_move_of_the_host_A": 1.62, "guest_Bader_charge_e": -1.21, "change_in_work_function_eV": 0.53, "segregation_energy_eV": -5.77}, "change_in_work_of_separation_eV_per_guest": {"r²SCAN": -3.47, "PBEsol": -3.16, "RPBE": -3.36}, "at_this_coverage": {"r²SCAN": {"J_m2": -0.78, "percent_of_the_clean_work": -27.4}}, "agreement": "The methods agree on the sign. In r²SCAN, PBEsol and RPBE it lowers the work of this parting, which may not be the easiest. They span 0.31 eV, or 9% of the largest."}, "with_the_guest_left_where_that_cut_finds_it": {"form": "0.2 Å beneath the outermost plane of a face that ends in Si, with one Ti site left empty 2.4 Å away", "r²SCAN": {"site_without_the_guest": {"neighbours": "7 Si at a mean 2.66 Å and 3 Ti at a mean 3.19 Å"}, "guest_off_that_site_A": 2.4, "guest_to_neighbours_A": {"Si": [2.24, 2.37], "Ti": [2.74, 2.76]}, "largest_move_of_the_host_A": 2.42, "guest_Bader_charge_e": -1.22, "change_in_work_function_eV": 0.14, "segregation_energy_eV": -4.84}, "change_in_work_of_separation_eV_per_guest": {"r²SCAN": -2.55, "PBEsol": -2.59, "RPBE": -2.61}, "at_this_coverage": {"r²SCAN": {"J_m2": -0.57, "percent_of_the_clean_work": -20.1}}, "agreement": "The methods agree on the sign. In r²SCAN, PBEsol and RPBE it lowers the work of this parting, which isn't the easiest. They span 0.06 eV, or 2% of the largest."}, "notes_on_the_results": {"doubts": ["A form that counts on the faces moves three or more of the host's atoms by over 0.6 Å in this narrow cell, so its energy may depend on the coverage. ", "So its faces are metastable, and the value of a guest that disturbs them is unsure by up to about 0.5 eV."]}}, "structure": {"about": "The lowest form at the boundary, relaxed in r²SCAN, in Å, from the guest outwards. The boundary is normal to z.", "cell": [[9.515, 0.0, 0.0], [3.6, 7.522, 0.0], [0.0, 0.0, 28.52]], "atoms": "S 0.00 0.00 0.00; Si 1.01 1.91 1.10; Si 2.07 -1.17 0.64; Ti -0.25 -2.05 1.35; Ti -1.30 0.74 1.98; Si -2.27 1.20 -0.36; Si -1.55 -1.62 -1.98; Si -2.66 -1.18 0.77; Si 0.96 1.87 -2.23; Si 1.06 -0.43 2.85; Ti -1.51 0.81 -2.90; Si -1.20 3.08 0.67; Si 3.38 0.58 -0.51; Si -1.22 3.02 -1.64; Si 0.90 -0.28 -3.60; Si 0.90 -2.57 -2.68; Ti 3.36 0.72 1.95; Ti -3.88 -0.45 -1.29; Ti 2.13 -3.49 -0.49; Si -1.43 -1.54 3.54; Si 3.39 -1.65 -1.80; Ti 0.95 1.97 3.70; Ti -2.62 -3.49 -0.52; Si 3.29 3.03 0.62; Si 2.18 -3.34 2.14; Ti 3.33 0.80 -2.96; Si -1.48 3.10 3.06; Si -3.79 -0.40 2.78; Si -2.59 -3.31 2.17; Si -1.38 0.79 4.54; Si 3.43 3.03 -1.64; Si -1.49 -1.43 -4.51; Si -0.23 2.57 -4.33; Si 3.32 -1.54 3.52; Ti 0.97 -2.66 4.32; Si -3.82 -0.32 -3.80; Si 0.92 -0.31 5.31; Si -3.89 -2.58 -2.73; Si 3.30 3.09 3.04; Ti -5.02 -2.08 1.30; Ti 2.10 3.76 -3.57; Si 3.20 -1.39 -4.43; Ti -3.80 1.97 3.71; Si 2.04 1.48 -5.08; Si 3.38 0.79 4.51; Ti -2.65 3.75 -3.54; Ti -0.28 0.34 -5.85; Ti 0.88 -2.56 -5.26; Si -2.69 1.49 -5.09; Si 5.52 1.94 1.16; Ti -3.80 -2.65 4.33; Si 5.64 1.95 -2.25; Ti -1.44 -1.45 6.08; Si -0.26 2.60 5.87; Si -3.84 -0.30 5.29; Si 2.17 3.71 5.15; Si 4.49 2.61 -4.36; Si -2.60 3.72 5.16; Si 2.11 -0.81 -6.63; Ti -3.87 -2.58 -5.29; Ti 3.32 -1.44 6.07; Ti 2.15 1.46 6.66; Si -2.66 -0.80 -6.65; Si -1.47 -3.73 -6.09; Ti -2.61 1.46 6.66; Si -0.33 2.69 -6.84; Ti 4.45 0.34 -5.88; Si 0.96 -2.60 6.87; Si -0.22 0.31 7.45; Si -0.33 -1.91 -7.41; Si 4.50 2.60 5.87; Ti 2.08 1.55 -7.63; Ti -2.68 1.55 -7.63; Si -3.80 -2.61 6.87; Si -0.27 0.40 -8.41; Si 2.10 -0.81 8.20; Si 4.44 2.69 -6.85; Si -1.49 -3.71 7.64; Si -2.67 -0.80 8.20; Si 4.55 0.31 7.45; Ti -0.24 2.66 8.41; Ti 2.07 -3.07 -8.21; Ti -2.70 -3.07 -8.21; Si -5.11 -1.90 -7.41; Ti -0.26 -1.95 9.01; Si 2.06 -0.70 -9.13; Si -6.23 -3.71 -6.08; Si -2.70 -0.70 -9.14; Si 4.49 0.41 -8.42; Si 2.17 1.50 9.20; Si -2.59 1.50 9.20; Si -1.45 3.31 -8.99; Ti 4.52 2.66 8.41; Si -0.29 0.42 9.96; Si 0.85 2.22 -9.76; Ti -0.34 -1.86 -9.95; Si 3.30 3.31 -8.99; Ti -5.02 -1.95 9.01; Si 2.14 -3.11 9.82; Si -6.24 -3.71 7.65; Si -2.62 -3.11 9.82; Ti -1.49 1.03 -10.58; Si 4.47 0.42 9.96; Ti 2.14 -0.76 10.73; Ti -2.62 -0.76 10.73; Ti 3.27 1.03 -10.59; Si -1.47 3.31 10.53; Si 0.92 -0.10 -11.24; Si 2.06 -2.94 -10.75; Ti -5.09 -1.86 -9.95; Si -2.70 -2.95 -10.75; Si 5.61 2.22 -9.76; Si 3.29 3.31 10.53; Ti 0.94 2.20 11.34; Si -0.25 -1.96 11.58; Si -3.84 -0.09 -11.24; Si -1.50 3.40 -11.49; Si -1.47 1.04 12.13; Si -1.52 -1.15 -12.12; Si 3.26 3.40 -11.49; Ti 0.82 2.27 -12.29; Si 3.24 -1.15 -12.12; Si 3.29 1.04 12.12; Si 0.77 -0.03 12.63; Si -5.01 -1.96 11.58; Ti 5.69 2.20 11.34; Si 1.98 -2.91 12.48; Si -2.77 -2.91 12.48; Ti 0.87 -2.41 -12.93; Si -3.98 -0.03 12.63; Si -1.45 1.10 -13.26; Ti -1.43 3.37 13.07; Si 0.98 0.01 -13.63; Ti 5.58 2.27 -12.29; Ti -3.89 -2.41 -12.93; Si 3.30 1.10 -13.26; Ti -1.47 -1.10 13.77; Ti 3.33 3.37 13.07; Si -1.54 -3.30 -13.45; Si 0.92 2.42 13.77; Si -3.78 0.01 -13.63; Ti 3.29 -1.10 13.77; Si 5.68 2.42 13.77; Si -6.29 -3.30 -13.45"}, "run_times": ["relaxations with the learned potential PET-MAD, which propose the guest's sites, 3 runs (96 to 144 atoms): 74 to 408 s each on 16 vCPUs (AMD EPYC, Intel Xeon).", "r²SCAN relaxation, 26 runs (96 to 144 atoms): 70 to 1,019 s each on 8 vCPUs (AMD EPYC, Intel Xeon).", "r²SCAN single point, with a search for lower electronic states, in the DFT code, 2 runs (96 atoms): 284 to 802 s each on 8 vCPUs (AMD EPYC, Intel Xeon).", "PBEsol stresses of the perfect crystal, for its lattice, in the DFT code (6 atoms): 76 s on 16 vCPUs (AMD EPYC).", "PBEsol single point, with a search for lower electronic states, in the DFT code, 2 runs (96 atoms): 134 to 220 s each on 8 vCPUs (AMD EPYC).", "RPBE stresses of the perfect crystal, for its lattice, in the DFT code (6 atoms): 59 s on 16 vCPUs (AMD EPYC).", "RPBE single point, with a search for lower electronic states, in the DFT code, 2 runs (96 atoms): 155 to 164 s each on 8 vCPUs (Intel Xeon).", "r²SCAN single point, with a search for lower electronic states, in the DFT code, 2 runs (144 atoms): 31 to 46 s each on one H200.", "r²SCAN single point, with a search for lower electronic states, in the DFT code, 5 runs (144 atoms): 439 to 518 s each on 16 vCPUs (AMD EPYC).", "PBEsol single point, with a search for lower electronic states, in the DFT code, 3 runs (144 atoms): 20 to 29 s each on one H200.", "RPBE single point, with a search for lower electronic states, in the DFT code, 4 runs (144 atoms): 17 to 27 s each on one H200.", "r²SCAN single point, with a search for lower electronic states, in the DFT code, 2 runs (144 atoms): 40 to 60 s each on one H100.", "r²SCAN relaxation, 2 runs (144 atoms): 12 to 17 s each on one H100.", "PBEsol single point, with a search for lower electronic states, in the DFT code, 2 runs (144 atoms): 23 to 24 s each on one H100.", "RPBE single point, with a search for lower electronic states, in the DFT code (144 atoms): 23 s on one H100."]}